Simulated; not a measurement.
{"formula": "CdGaIBr4", "space_group": "C2/m", "property": "electric field gradients and quadrupole couplings", "method": {"name": "r²SCAN+rVV10", "program": "dft", "known_error": "In our tests on 74 crystals, 83 quadrupole couplings of various elements lay typically 10% from the measured ones, and within 25% four times in five, though small ones can be far off."}, "notes": ["The gradients are for atoms at rest. Vzz is the tensor's principal value of largest size. A coupling is the size of eQVzz/h, for the isotope's tabulated quadrupole moment Q (Stone, IAEA, INDC(NDS)-0833, 2021). A site's number counts its element's sites in the structure's order.", "Spin–orbit coupling is left out, which can move the gradients at and beside I. In our tests it moved some heavy elements' by next to nothing, and Bi's in Bi₂Se₃ by over half.", "The remaining notes are on the crystal's structure and ground state.", "The gap of a halide in r²SCAN+rVV10 is typically 25 to 35% too narrow, by our tests."], "caution": "Some of these results are doubtful; see the notes after them.", "values": {"sites": {"Cd": {"Vzz_1e21_V_per_m2": -2.71, "asymmetry": 0.86}, "Ga": {"Vzz_1e21_V_per_m2": -8.15, "asymmetry": 0.7, "isotope": "69Ga", "quadrupole_coupling_size_MHz": 33.7, "highest_NQR_line_MHz": 18.2}, "I": {"Vzz_1e21_V_per_m2": -48.2, "asymmetry": 0.25, "isotope": "127I", "quadrupole_coupling_size_MHz": 802, "highest_NQR_line_MHz": 238}, "Br1": {"Vzz_1e21_V_per_m2": 46.0, "asymmetry": 0.03, "Vzz_axis": "towards a neighbouring Ga", "isotope": "79Br", "quadrupole_coupling_size_MHz": 344, "highest_NQR_line_MHz": 172}, "Br2": {"Vzz_1e21_V_per_m2": 46.8, "asymmetry": 0.07, "Vzz_axis": "towards a neighbouring Ga", "isotope": "79Br", "quadrupole_coupling_size_MHz": 349, "highest_NQR_line_MHz": 175}, "Br3": {"Vzz_1e21_V_per_m2": -29.3, "asymmetry": 0.96, "Vzz_axis": "at 90° to its shortest bond (to Ga)", "isotope": "79Br", "quadrupole_coupling_size_MHz": 219, "highest_NQR_line_MHz": 125}}}, "structure": {"cell": {"a": 15.269, "b": 7.74, "c": 9.584, "beta": 98.58}, "sites": [["Cd", "4i", 0.1024, 0, 0.0974], ["Ga", "4i", 0.3689, 0, 0.7254], ["I", "4i", 0.0579, 0, 0.801], ["Br", "4i", 0.3251, 0, 0.4883], ["Br", "4i", 0.4836, 0, 0.1915], ["Br", "8j", 0.2083, 0.2662, 0.1737]], "relaxed_in": "r²SCAN+rVV10", "starting_structure": "a calculated one from the Alexandria database"}, "ground_state": {"method": "r²SCAN+rVV10", "program": "dft", "energy_above_hull_meV_per_atom": 84, "magnetic_order": "none"}, "notes_on_the_results": {"notes": ["By Löwdin's projections, Br1's p orbital along the axis of Vzz holds 1.52 electrons, and the two across it 1.91 each on average; Br2's p orbital along the axis of Vzz holds 1.52 electrons, and the two across it 1.91 each on average; Br3's p orbital along the axis of Vzz holds 1.95 electrons, and the two across it 1.73 each on average. These counts move charge from anions to cations, so they compare only between sites with like neighbours, and to about 0.03 electron. In our tests such counts followed large changes of a gradient, but not always those of about 10%.", "Where the asymmetry is near 1, Vzz's sign and axis say little."]}, "run_times": {"this_property": ["r²SCAN+rVV10 single point with electric field gradients (14 atoms, 72 k-points): 15 s on 16 vCPUs (Intel Xeon).", "r²SCAN+rVV10 single point (14 atoms, 72 k-points): 23 s on 16 vCPUs (Intel Xeon).", "Together these used 10 vCPU-minutes."]}}